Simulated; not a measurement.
{"formula": "CaAg2(CO3)2", "space_group": "P-3", "property": "spin–orbit splittings at the band edges", "method": {"name": "r²SCAN with spin–orbit coupling", "program": "dft", "known_error": "In our tests on 11 semiconductors with no atom heavier than tellurium, r²SCAN's split-off energies were typically 5% under the measured ones (in Carrier and Wei, arXiv:cond-mat/0403409), while its gaps are usually too narrow, and its spin splittings have had only one test against measurement (Sakano et al., arXiv:1205.3005)."}, "notes": ["The bands, and so the gap, were made self-consistent with spin–orbit coupling, with no atom moved.", "The crystal has an inversion, which with time reversal keeps every level twofold, so no band's spins are split.", "The remaining notes are on the crystal's structure and ground state.", "r²SCAN+rVV10 puts Cu's and Ag's filled d levels too high, so such a compound's gap is typically 0.8 to 1.5 eV too narrow, and can close."], "values": {"r²SCAN_gap_without_the_coupling_eV": 2.63, "r²SCAN_gap_with_the_coupling_eV": 2.61, "valence_top_at": "L", "conduction_bottom_at": "Γ", "valence_spin_splitting_meV": 0, "valence_spin_splitting_coefficient_α_eV_Å": 0, "conduction_spin_splitting_meV": 0, "conduction_spin_splitting_coefficient_α_eV_Å": 0}, "structure": {"cell": {"a": 5.319, "c": 5.811}, "sites": [["Ag", "2d", "1/3", "2/3", 0.2888], ["Ca", "1a", 0, 0, 0], ["C", "2d", "1/3", "2/3", 0.7694], ["O", "6g", 0.1242, 0.4014, 0.7686]], "relaxed_in": "r²SCAN+rVV10", "starting_structure": "a calculated one from the Alexandria database"}, "ground_state": {"method": "r²SCAN+rVV10", "program": "dft", "energy_above_hull_meV_per_atom": 72, "magnetic_order": "none"}, "notes_on_the_results": {"notes": ["Without the coupling, neither edge is a threefold level that lies clear of the other bands, so no split-off energy is given."]}, "run_times": {"this_property": ["r²SCAN single point, 2 runs (11 atoms): 5 s (81 k-points) and 14 s (324 k-points) on 4 vCPUs (AMD EPYC).", "r²SCAN single point with band energies, 2 runs (11 atoms, 81 k-points): 10 s (bands at 35 k-points) and 13 s (bands at 95 k-points) on 4 vCPUs (AMD EPYC).", "r²SCAN+SOC single point with band energies (11 atoms, 81 k-points, with a search for the band edges over many further k-points): 9 s on 16 vCPUs (AMD EPYC).", "Together these used 5.2 vCPU-minutes."]}}